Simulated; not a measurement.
{"material": "amorphous Sr₀.₆Nd₀.₄O₁.₂ on 4H-SiC", "family": "amorphous insulators on GaN and silicon carbide", "design": {"channel": "4H-SiC", "host": "Sr", "guest": "Nd", "share": 0.4, "nitrogen": 0}, "what": "one periodic stack of amorphous Sr₀.₆Nd₀.₄O₁.₂ and 4H-SiC(0001), with two interfaces", "formula": "Nd16Sr24C120H24O60Si120", "method": "Quenched from the melt with the learned potential PET-MAD, and partly relaxed in r²SCAN (our DFT code) with the channel's inner planes held. The barriers use this stack's line-up, HSE06 edges for the channel, and dielectric-dependent PBE0 edges for the vibrating glass. The channel is two mirrored halves, whose backs are capped with hydrogen and face each other across a gap.", "check_against_measurements": {"summary": "Barriers for holes were compared with 18 photoemission values from three groups, mostly of simple oxides on GaN. A change of insulator within one group's values was 0.63 eV off, against 1.03 eV for predicting no change, but among the metal oxides alone it was hardly better than predicting no change. Barriers for electrons failed the same check (1.6 eV off, no better than no change), and oxynitrides, the interface's own dipole and the other properties are unchecked.", "properties": {"barrier for holes": {"bar": "missed, with an error in a change of 0.63 eV, where 0.5 was allowed and predicting no change gives 1.03", "least_change_taken_as_resolved": "0.65 eV"}}, "failed": {"barrier for electrons": "an error in a change of 1.63 eV, against a bar of 0.50 and 1.60 for predicting no change"}}, "known_limit": "Against 12 measured cases on GaN and SiC, ten of this method's conduction edges were within about 0.8 eV, as often high as low. MgO's was about 3 eV too low, and that of an oxide of Al and Ti 1.5 eV too high. So a change in the barrier for electrons between insulators was no better than predicting none. Where our DFT code holds a lanthanide's 4f shell in the core, it uses pslibrary's PAW files with an added f projector. That projector was set by agreement with VASP, so a repeat in VASP isn't wholly independent.", "caveats": ["The learned potential treated Nd as La. DFT has Nd with its 4f shell in the core, so the edges leave out any 4f levels.", "By our own rule, a cell is partly crystallised if its cations' strongest Bragg peak is over half a perfect crystal's. Glassy ones have 0.15 to 0.4 of it, and some lie between.", "The hybrid's gaps of these glasses can miss those of real films by about 2 eV either way. Silica's is 9.9 eV against a measured 8.9 (Afanas'ev and Stesmans, 2000), and MgO's barriers on GaN are 2.3 eV for holes and 0.1 for electrons, against a measured 1.2 and 2.8 (Supardan and colleagues, 2019)."], "quench_ps": 13.8, "partly_crystallised": false, "strongest_bragg_peak_of_the_cations": 0.329, "barriers_ev": {"electrons": -0.375, "holes": 1.717}, "r2scan_gap_at_one_k_point_ev": 1.184, "largest_force_left_ev_angstrom": 0.062, "structure_from_learned_potential": {"lattice_angstrom": [[9.228, 5.328, 0.0], [-9.228, 5.328, 0.0], [0.0, 0.0, 49.216]], "sites_fractional": [["Si", 0.9984, 0.5, 0.5568], ["Si", 0.1612, 0.8288, 0.5579], ["Si", 0.0038, 0.0008, 0.5449], ["Si", 0.1651, 0.3281, 0.5583], ["Si", 0.3276, 0.665, 0.5593], ["Si", 0.332, 0.1603, 0.5595], ["Si", 0.4978, 0.505, 0.5583], ["Si", 0.6646, 0.8336, 0.5565], ["Si", 0.5018, 0.0, 0.5586], ["Si", 0.6667, 0.3382, 0.5588], ["Si", 0.8296, 0.6749, 0.5571], ["Si", 0.8379, 0.17, 0.5569], ["C", 0.1646, 0.666, 0.5443], ["C", 0.3323, 0.9966, 0.5453], ["C", 0.1712, 0.1674, 0.5435], ["C", 0.3289, 0.4986, 0.5452], ["C", 0.4977, 0.8323, 0.545], ["C", 0.4972, 0.333, 0.546], ["C", 0.6638, 0.6685, 0.5435], ["C", 0.8343, 0.0011, 0.5433], ["C", 0.6688, 0.1696, 0.5454], ["C", 0.8316, 0.5049, 0.5451], ["C", 0.9992, 0.8317, 0.5424], ["C", 0.0015, 0.3336, 0.5441], ["Si", 0.1671, 0.6667, 0.5061], ["Si", 0.3337, 0.9994, 0.5066], ["Si", 0.1695, 0.1686, 0.5047], ["Si", 0.3323, 0.5002, 0.5066], ["Si", 0.4985, 0.8324, 0.5064], ["Si", 0.4996, 0.3331, 0.5068], ["Si", 0.6653, 0.6661, 0.5057], ["Si", 0.8321, 0.0002, 0.5044], ["Si", 0.6669, 0.1678, 0.5064], ["Si", 0.8323, 0.5005, 0.5063], ["Si", 1.0, 0.8315, 0.5042], ["Si", 0.0006, 0.3341, 0.5059], ["C", 0.1667, 0.5, 0.493], ["C", 0.3333, 0.8333, 0.493], ["C", 0.1667, 1.0, 0.493], ["C", 0.3333, 0.3333, 0.493], ["C", 0.5, 0.6667, 0.493], ["C", 0.5, 0.1667, 0.493], ["C", 0.6667, 0.5, 0.493], ["C", 0.8333, 0.8333, 0.493], ["C", 0.6667, 1.0, 0.493], ["C", 0.8333, 0.3333, 0.493], ["C", 0.0, 0.6667, 0.493], ["C", 0.0, 0.1667, 0.493], ["Si", 0.1667, 0.5, 0.4545], ["Si", 0.3333, 0.8333, 0.4545], ["Si", 0.1667, 1.0, 0.4545], ["Si", 0.3333, 0.3333, 0.4545], ["Si", 0.5, 0.6667, 0.4545], ["Si", 0.5, 0.1667, 0.4545], ["Si", 0.6667, 0.5, 0.4545], ["Si", 0.8333, 0.8333, 0.4545], ["Si", 0.6667, 1.0, 0.4545], ["Si", 0.8333, 0.3333, 0.4545], ["Si", 0.0, 0.6667, 0.4545], ["Si", 0.0, 0.1667, 0.4545], ["C", 0.1667, 0.6667, 0.4417], ["C", 0.3333, 0.0, 0.4417], ["C", 0.1667, 0.1667, 0.4417], ["C", 0.3333, 0.5, 0.4417], ["C", 0.5, 0.8333, 0.4417], ["C", 0.5, 0.3333, 0.4417], ["C", 0.6667, 0.6667, 0.4417], ["C", 0.8333, 0.0, 0.4417], ["C", 0.6667, 0.1667, 0.4417], ["C", 0.8333, 0.5, 0.4417], ["C", 0.0, 0.8333, 0.4417], ["C", 0.0, 0.3333, 0.4417], ["Si", 0.1667, 0.6667, 0.4033], ["Si", 0.3333, 0.0, 0.4033], ["Si", 0.1667, 0.1667, 0.4033], ["Si", 0.3333, 0.5, 0.4033], ["Si", 0.5, 0.8333, 0.4033], ["Si", 0.5, 0.3333, 0.4033], ["Si", 0.6667, 0.6667, 0.4033], ["Si", 0.8333, 0.0, 0.4033], ["Si", 0.6667, 0.1667, 0.4033], ["Si", 0.8333, 0.5, 0.4033], ["Si", 0.0, 0.8333, 0.4033], ["Si", 0.0, 0.3333, 0.4033], ["C", 1.0, 0.5, 0.3907], ["C", 0.1667, 0.8333, 0.3907], ["C", 0.0, 0.0, 0.3907], ["C", 0.1667, 0.3333, 0.3907], ["C", 0.3333, 0.6667, 0.3907], ["C", 0.3333, 0.1667, 0.3907], ["C", 0.5, 0.5, 0.3907], ["C", 0.6667, 0.8333, 0.3907], ["C", 0.5, 1.0, 0.3907], ["C", 0.6667, 0.3333, 0.3907], ["C", 0.8333, 0.6667, 0.3907], ["C", 0.8333, 0.1667, 0.3907], ["Si", 1.0, 0.5, 0.3522], ["Si", 0.1667, 0.8333, 0.3522], ["Si", 0.0, 0.0, 0.3522], ["Si", 0.1667, 0.3333, 0.3522], ["Si", 0.3333, 0.6667, 0.3522], ["Si", 0.3333, 0.1667, 0.3522], ["Si", 0.5, 0.5, 0.3522], ["Si", 0.6667, 0.8333, 0.3522], ["Si", 0.5, 1.0, 0.3522], ["Si", 0.6667, 0.3333, 0.3522], ["Si", 0.8333, 0.6667, 0.3522], ["Si", 0.8333, 0.1667, 0.3522], ["C", 0.1667, 0.6667, 0.3394], ["C", 0.3333, 0.0, 0.3394], ["C", 0.1667, 0.1667, 0.3394], ["C", 0.3333, 0.5, 0.3394], ["C", 0.5, 0.8333, 0.3394], ["C", 0.5, 0.3333, 0.3394], ["C", 0.6667, 0.6667, 0.3394], ["C", 0.8333, 0.0, 0.3394], ["C", 0.6667, 0.1667, 0.3394], ["C", 0.8333, 0.5, 0.3394], ["C", 0.0, 0.8333, 0.3394], ["C", 0.0, 0.3333, 0.3394], ["H", 0.1667, 0.6667, 0.3176], ["H", 0.3333, 0.0, 0.3176], ["H", 0.1667, 0.1667, 0.3176], ["H", 0.3333, 0.5, 0.3176], ["H", 0.5, 0.8333, 0.3176], ["H", 0.5, 0.3333, 0.3176], ["H", 0.6667, 0.6667, 0.3176], ["H", 0.8333, 0.0, 0.3176], ["H", 0.6667, 0.1667, 0.3176], ["H", 0.8333, 0.5, 0.3176], ["H", 0.0, 0.8333, 0.3176], ["H", 0.0, 0.3333, 0.3176], ["Si", 0.0017, 0.4985, 0.997], ["Si", 0.1653, 0.8346, 0.999], ["Si", 0.0035, 0.0033, 0.9984], ["Si", 0.1769, 0.3389, 0.998], ["Si", 0.3375, 0.6718, 0.9978], ["Si", 0.3313, 0.165, 0.0046], ["Si", 0.5103, 0.5022, 0.0005], ["Si", 0.6688, 0.8327, 0.9976], ["Si", 0.4966, 0.0105, 0.9992], ["Si", 0.6691, 0.3337, 0.0084], ["Si", 0.8362, 0.6732, 0.9997], ["Si", 0.8296, 0.1627, 0.9985], ["C", 0.1665, 0.6662, 0.0113], ["C", 0.3297, 0.9981, 0.0142], ["C", 0.167, 0.1703, 0.0131], ["C", 0.3409, 0.5052, 0.0119], ["C", 0.5028, 0.8408, 0.0109], ["C", 0.5007, 0.3317, 0.0143], ["C", 0.67, 0.6699, 0.0134], ["C", 0.8346, 0.9998, 0.0118], ["C", 0.6678, 0.1672, 0.0139], ["C", 0.836, 0.5026, 0.0121], ["C", 0.0021, 0.8368, 0.0129], ["C", 0.0022, 0.3326, 0.0108], ["Si", 0.1668, 0.6662, 0.0501], ["Si", 0.332, 0.9987, 0.0518], ["Si", 0.166, 0.1669, 0.0513], ["Si", 0.3345, 0.5016, 0.0504], ["Si", 0.5004, 0.8344, 0.05], ["Si", 0.4992, 0.3329, 0.0528], ["Si", 0.6673, 0.6685, 0.0511], ["Si", 0.8337, 0.9995, 0.0503], ["Si", 0.6669, 0.1655, 0.0522], ["Si", 0.8351, 0.5014, 0.0516], ["Si", 0.0002, 0.8345, 0.0508], ["Si", 0.0011, 0.3334, 0.0499], ["C", 0.1667, 0.5, 0.0638], ["C", 0.3333, 0.8333, 0.0638], ["C", 0.1667, 1.0, 0.0638], ["C", 0.3333, 0.3333, 0.0638], ["C", 0.5, 0.6667, 0.0638], ["C", 0.5, 0.1667, 0.0638], ["C", 0.6667, 0.5, 0.0638], ["C", 0.8333, 0.8333, 0.0638], ["C", 0.6667, 1.0, 0.0638], ["C", 0.8333, 0.3333, 0.0638], ["C", 0.0, 0.6667, 0.0638], ["C", 0.0, 0.1667, 0.0638], ["Si", 0.1667, 0.5, 0.1023], ["Si", 0.3333, 0.8333, 0.1023], ["Si", 0.1667, 1.0, 0.1023], ["Si", 0.3333, 0.3333, 0.1023], ["Si", 0.5, 0.6667, 0.1023], ["Si", 0.5, 0.1667, 0.1023], ["Si", 0.6667, 0.5, 0.1023], ["Si", 0.8333, 0.8333, 0.1023], ["Si", 0.6667, 1.0, 0.1023], ["Si", 0.8333, 0.3333, 0.1023], ["Si", 0.0, 0.6667, 0.1023], ["Si", 0.0, 0.1667, 0.1023], ["C", 0.1667, 0.6667, 0.1151], ["C", 0.3333, 0.0, 0.1151], ["C", 0.1667, 0.1667, 0.1151], ["C", 0.3333, 0.5, 0.1151], ["C", 0.5, 0.8333, 0.1151], ["C", 0.5, 0.3333, 0.1151], ["C", 0.6667, 0.6667, 0.1151], ["C", 0.8333, 0.0, 0.1151], ["C", 0.6667, 0.1667, 0.1151], ["C", 0.8333, 0.5, 0.1151], ["C", 0.0, 0.8333, 0.1151], ["C", 0.0, 0.3333, 0.1151], ["Si", 0.1667, 0.6667, 0.1535], ["Si", 0.3333, 0.0, 0.1535], ["Si", 0.1667, 0.1667, 0.1535], ["Si", 0.3333, 0.5, 0.1535], ["Si", 0.5, 0.8333, 0.1535], ["Si", 0.5, 0.3333, 0.1535], ["Si", 0.6667, 0.6667, 0.1535], ["Si", 0.8333, 0.0, 0.1535], ["Si", 0.6667, 0.1667, 0.1535], ["Si", 0.8333, 0.5, 0.1535], ["Si", 0.0, 0.8333, 0.1535], ["Si", 0.0, 0.3333, 0.1535], ["C", 1.0, 0.5, 0.1662], ["C", 0.1667, 0.8333, 0.1662], ["C", 0.0, 0.0, 0.1662], ["C", 0.1667, 0.3333, 0.1662], ["C", 0.3333, 0.6667, 0.1662], ["C", 0.3333, 0.1667, 0.1662], ["C", 0.5, 0.5, 0.1662], ["C", 0.6667, 0.8333, 0.1662], ["C", 0.5, 1.0, 0.1662], ["C", 0.6667, 0.3333, 0.1662], ["C", 0.8333, 0.6667, 0.1662], ["C", 0.8333, 0.1667, 0.1662], ["Si", 1.0, 0.5, 0.2046], ["Si", 0.1667, 0.8333, 0.2046], ["Si", 0.0, 0.0, 0.2046], ["Si", 0.1667, 0.3333, 0.2046], ["Si", 0.3333, 0.6667, 0.2046], ["Si", 0.3333, 0.1667, 0.2046], ["Si", 0.5, 0.5, 0.2046], ["Si", 0.6667, 0.8333, 0.2046], ["Si", 0.5, 1.0, 0.2046], ["Si", 0.6667, 0.3333, 0.2046], ["Si", 0.8333, 0.6667, 0.2046], ["Si", 0.8333, 0.1667, 0.2046], ["C", 0.1667, 0.6667, 0.2175], ["C", 0.3333, 0.0, 0.2175], ["C", 0.1667, 0.1667, 0.2175], ["C", 0.3333, 0.5, 0.2175], ["C", 0.5, 0.8333, 0.2175], ["C", 0.5, 0.3333, 0.2175], ["C", 0.6667, 0.6667, 0.2175], ["C", 0.8333, 0.0, 0.2175], ["C", 0.6667, 0.1667, 0.2175], ["C", 0.8333, 0.5, 0.2175], ["C", 0.0, 0.8333, 0.2175], ["C", 0.0, 0.3333, 0.2175], ["H", 0.1667, 0.6667, 0.2392], ["H", 0.3333, 0.0, 0.2392], ["H", 0.1667, 0.1667, 0.2392], ["H", 0.3333, 0.5, 0.2392], ["H", 0.5, 0.8333, 0.2392], ["H", 0.5, 0.3333, 0.2392], ["H", 0.6667, 0.6667, 0.2392], ["H", 0.8333, 0.0, 0.2392], ["H", 0.6667, 0.1667, 0.2392], ["H", 0.8333, 0.5, 0.2392], ["H", 0.0, 0.8333, 0.2392], ["H", 0.0, 0.3333, 0.2392], ["Sr", 0.0571, 0.7191, 0.7461], ["O", 0.3727, 0.039, 0.7716], ["O", 0.277, 0.3379, 0.8679], ["Sr", 0.5128, 0.712, 0.8108], ["Sr", 0.1311, 0.4436, 0.6208], ["Nd", 0.9199, 0.9865, 0.6044], ["Sr", 0.2482, 0.9658, 0.8729], ["O", 0.8392, 0.7156, 0.5892], ["O", 0.2304, 0.5055, 0.8167], ["O", 0.5235, 0.1926, 0.6488], ["O", 0.9243, 0.5251, 0.8232], ["O", 0.8386, 0.9546, 0.6457], ["O", 0.8255, 0.1502, 0.7809], ["O", 0.479, 0.1735, 0.8481], ["O", 0.6946, 0.5645, 0.6538], ["O", 0.6575, 0.6162, 0.9099], ["Sr", 0.3115, 0.9356, 0.6214], ["Nd", 0.6639, 0.1238, 0.8727], ["O", 0.991, 0.4922, 0.9641], ["O", 0.3416, 0.6754, 0.9648], ["O", 0.0945, 0.0276, 0.9038], ["Nd", 0.8871, 0.8336, 0.9313], ["O", 0.844, 0.675, 0.9674], ["Nd", 0.9737, 0.3487, 0.8124], ["O", 0.8919, 0.7836, 0.775], ["Nd", 0.5229, 0.3838, 0.8783], ["Sr", 0.4705, 0.349, 0.6208], ["O", 0.1288, 0.8145, 0.59], ["Nd", 0.2412, 0.6903, 0.6802], ["O", 0.3229, 0.5465, 0.6548], ["Sr", 0.3139, 0.3281, 0.8203], ["O", 0.0541, 0.1209, 0.8273], ["Sr", 0.9426, 0.5262, 0.8748], ["O", 0.1836, 0.7341, 0.8578], ["Sr", 0.4464, 0.8976, 0.7415], ["Sr", 0.877, 0.7811, 0.6741], ["O", 0.0847, 0.752, 0.6519], ["O", 0.3192, 0.1446, 0.5923], ["Sr", 0.7173, 0.3908, 0.6814], ["O", 0.6709, 0.3462, 0.5925], ["O", 0.6884, 0.8583, 0.5892], ["Nd", 0.4288, 0.538, 0.935], ["O", 0.8927, 0.2666, 0.8553], ["Sr", 0.6881, 0.9699, 0.6837], ["Nd", 0.416, 0.259, 0.7565], ["Nd", 0.8052, 0.3166, 0.7468], ["O", 0.4517, 0.8807, 0.663], ["O", 0.1989, 0.3423, 0.9655], ["Nd", 0.1793, 0.6978, 0.9303], ["O", 0.021, 0.0136, 0.9657], ["O", 0.5045, 0.5279, 0.5906], ["O", 0.7971, 0.1488, 0.9666], ["O", 0.5125, 0.0053, 0.5916], ["Sr", 0.4769, 0.5413, 0.689], ["O", 0.9914, 0.4912, 0.5896], ["O", 0.5783, 0.5723, 0.842], ["O", 0.4259, 0.3143, 0.9206], ["O", 0.7071, 0.3368, 0.8942], ["Sr", 0.6992, 0.6371, 0.7422], ["O", 0.8481, 0.5392, 0.7225], ["Sr", 0.5779, 0.9437, 0.9373], ["O", 0.6513, 0.329, 0.777], ["Sr", 0.5523, 0.0924, 0.8062], ["Nd", 0.2677, 0.512, 0.7606], ["O", 0.4778, 0.3303, 0.7119], ["O", 0.1071, 0.4729, 0.9044], ["Sr", 0.9936, 0.2867, 0.9386], ["Nd", 0.9741, 0.0394, 0.7851], ["Sr", 0.7332, 0.4639, 0.9382], ["O", 0.8766, 0.379, 0.6454], ["O", 0.5883, 0.9249, 0.8398], ["Nd", 0.0394, 0.17, 0.8747], ["Nd", 0.91, 0.5992, 0.6201], ["O", 0.3184, 0.6637, 0.5923], ["Sr", 0.2825, 0.5788, 0.8691], ["O", 0.6997, 0.7758, 0.7049], ["O", 0.97, 0.6834, 0.9144], ["Sr", 0.416, 0.0838, 0.6905], ["Sr", 0.7315, 0.5486, 0.806], ["O", 0.8515, 0.1572, 0.59], ["O", 0.5383, 0.4835, 0.9691], ["O", 0.244, 0.8531, 0.713], ["Sr", 0.5136, 0.7127, 0.6222], ["O", 0.1731, 0.8495, 0.9663], ["O", 0.7891, 0.0293, 0.8994], ["Sr", 0.1704, 0.7139, 0.8115], ["O", 0.1536, 0.2927, 0.5905], ["O", 0.1888, 0.2391, 0.7721], ["Nd", 0.2888, 0.0934, 0.941], ["O", 0.0354, 0.4915, 0.766], ["O", 0.341, 0.6236, 0.7191], ["Nd", 0.6981, 0.1855, 0.6213], ["O", 0.496, 0.5128, 0.7764], ["O", 0.4469, 0.7189, 0.9054], ["O", 0.3522, 0.9575, 0.9143], ["O", 0.4883, 0.0513, 0.9681], ["O", 0.6476, 0.1344, 0.7144], ["Sr", 0.652, 0.7834, 0.8765], ["O", 0.6691, 0.8185, 0.9648], ["O", 0.366, 0.7449, 0.7787]]}, "structure_after_r2scan": {"lattice_angstrom": [[9.228, 5.328, 0.0], [-9.228, 5.328, 0.0], [0.0, 0.0, 49.216]], "sites_fractional": [["Si", 0.9976, 0.4988, 0.5569], ["Si", 0.1605, 0.8285, 0.5578], ["Si", 0.0031, 0.0007, 0.5458], ["Si", 0.1658, 0.3281, 0.558], ["Si", 0.3263, 0.6636, 0.559], ["Si", 0.332, 0.1597, 0.5593], ["Si", 0.497, 0.5037, 0.5581], ["Si", 0.662, 0.8309, 0.5562], ["Si", 0.5003, 0.9982, 0.5585], ["Si", 0.6664, 0.3386, 0.5583], ["Si", 0.8291, 0.674, 0.5571], ["Si", 0.8385, 0.1679, 0.5573], ["C", 0.1634, 0.6652, 0.5443], ["C", 0.3319, 0.9958, 0.5452], ["C", 0.1707, 0.1665, 0.5434], ["C", 0.3291, 0.4983, 0.5449], ["C", 0.4964, 0.8313, 0.5448], ["C", 0.4968, 0.3326, 0.5458], ["C", 0.6631, 0.6668, 0.5435], ["C", 0.8328, 0.9992, 0.5434], ["C", 0.6688, 0.1688, 0.5458], ["C", 0.8318, 0.5046, 0.545], ["C", 0.9985, 0.832, 0.5426], ["C", 0.0009, 0.3326, 0.5443], ["Si", 0.167, 0.6665, 0.5062], ["Si", 0.3337, 0.999, 0.5066], ["Si", 0.1692, 0.1681, 0.5047], ["Si", 0.3322, 0.5002, 0.5066], ["Si", 0.4981, 0.8319, 0.5063], ["Si", 0.4995, 0.3329, 0.5068], ["Si", 0.6651, 0.6657, 0.5057], ["Si", 0.832, 0.9998, 0.5045], ["Si", 0.6671, 0.1678, 0.5067], ["Si", 0.8323, 0.5007, 0.5063], ["Si", 0.9999, 0.8317, 0.5043], ["Si", 0.0005, 0.334, 0.5061], ["C", 0.1667, 0.5, 0.493], ["C", 0.3333, 0.8333, 0.493], ["C", 0.1667, 1.0, 0.493], ["C", 0.3333, 0.3333, 0.493], ["C", 0.5, 0.6667, 0.493], ["C", 0.5, 0.1667, 0.493], ["C", 0.6667, 0.5, 0.493], ["C", 0.8333, 0.8333, 0.493], ["C", 0.6667, 1.0, 0.493], ["C", 0.8333, 0.3333, 0.493], ["C", 0.0, 0.6667, 0.493], ["C", 0.0, 0.1667, 0.493], ["Si", 0.1667, 0.5, 0.4545], ["Si", 0.3333, 0.8333, 0.4545], ["Si", 0.1667, 1.0, 0.4545], ["Si", 0.3333, 0.3333, 0.4545], ["Si", 0.5, 0.6667, 0.4545], ["Si", 0.5, 0.1667, 0.4545], ["Si", 0.6667, 0.5, 0.4545], ["Si", 0.8333, 0.8333, 0.4545], ["Si", 0.6667, 1.0, 0.4545], ["Si", 0.8333, 0.3333, 0.4545], ["Si", 0.0, 0.6667, 0.4545], ["Si", 0.0, 0.1667, 0.4545], ["C", 0.1667, 0.6667, 0.4417], ["C", 0.3333, 0.0, 0.4417], ["C", 0.1667, 0.1667, 0.4417], ["C", 0.3333, 0.5, 0.4417], ["C", 0.5, 0.8333, 0.4417], ["C", 0.5, 0.3333, 0.4417], ["C", 0.6667, 0.6667, 0.4417], ["C", 0.8333, 0.0, 0.4417], ["C", 0.6667, 0.1667, 0.4417], ["C", 0.8333, 0.5, 0.4417], ["C", 0.0, 0.8333, 0.4417], ["C", 0.0, 0.3333, 0.4417], ["Si", 0.1667, 0.6667, 0.4033], ["Si", 0.3333, 0.0, 0.4033], ["Si", 0.1667, 0.1667, 0.4033], ["Si", 0.3333, 0.5, 0.4033], ["Si", 0.5, 0.8333, 0.4033], ["Si", 0.5, 0.3333, 0.4033], ["Si", 0.6667, 0.6667, 0.4033], ["Si", 0.8333, 0.0, 0.4033], ["Si", 0.6667, 0.1667, 0.4033], ["Si", 0.8333, 0.5, 0.4033], ["Si", 0.0, 0.8333, 0.4033], ["Si", 0.0, 0.3333, 0.4033], ["C", 1.0, 0.5, 0.3907], ["C", 0.1667, 0.8333, 0.3907], ["C", 0.0, 0.0, 0.3907], ["C", 0.1667, 0.3333, 0.3907], ["C", 0.3333, 0.6667, 0.3907], ["C", 0.3333, 0.1667, 0.3907], ["C", 0.5, 0.5, 0.3907], ["C", 0.6667, 0.8333, 0.3907], ["C", 0.5, 1.0, 0.3907], ["C", 0.6667, 0.3333, 0.3907], ["C", 0.8333, 0.6667, 0.3907], ["C", 0.8333, 0.1667, 0.3907], ["Si", 1.0, 0.5, 0.3522], ["Si", 0.1667, 0.8333, 0.3522], ["Si", 0.0, 0.0, 0.3522], ["Si", 0.1667, 0.3333, 0.3522], ["Si", 0.3333, 0.6667, 0.3522], ["Si", 0.3333, 0.1667, 0.3522], ["Si", 0.5, 0.5, 0.3522], ["Si", 0.6667, 0.8333, 0.3522], ["Si", 0.5, 1.0, 0.3522], ["Si", 0.6667, 0.3333, 0.3522], ["Si", 0.8333, 0.6667, 0.3522], ["Si", 0.8333, 0.1667, 0.3522], ["C", 0.1667, 0.6667, 0.3394], ["C", 0.3333, 0.0, 0.3394], ["C", 0.1667, 0.1667, 0.3394], ["C", 0.3333, 0.5, 0.3394], ["C", 0.5, 0.8333, 0.3394], ["C", 0.5, 0.3333, 0.3394], ["C", 0.6667, 0.6667, 0.3394], ["C", 0.8333, 0.0, 0.3394], ["C", 0.6667, 0.1667, 0.3394], ["C", 0.8333, 0.5, 0.3394], ["C", 0.0, 0.8333, 0.3394], ["C", 0.0, 0.3333, 0.3394], ["H", 0.1667, 0.6667, 0.3176], ["H", 0.3333, 0.0, 0.3176], ["H", 0.1667, 0.1667, 0.3176], ["H", 0.3333, 0.5, 0.3176], ["H", 0.5, 0.8333, 0.3176], ["H", 0.5, 0.3333, 0.3176], ["H", 0.6667, 0.6667, 0.3176], ["H", 0.8333, 0.0, 0.3176], ["H", 0.6667, 0.1667, 0.3176], ["H", 0.8333, 0.5, 0.3176], ["H", 0.0, 0.8333, 0.3176], ["H", 0.0, 0.3333, 0.3176], ["Si", 0.0013, 0.4964, 0.9971], ["Si", 0.1625, 0.8301, 0.9989], ["Si", 0.001, 0.9985, 0.9977], ["Si", 0.1749, 0.3383, 0.9978], ["Si", 0.3365, 0.6697, 0.9975], ["Si", 0.3323, 0.164, 0.0086], ["Si", 0.5082, 0.5017, 0.0004], ["Si", 0.6694, 0.8321, 0.9972], ["Si", 0.4967, 0.0108, 0.9987], ["Si", 0.6691, 0.3317, 0.0083], ["Si", 0.8341, 0.6698, 0.9994], ["Si", 0.8284, 0.1616, 0.9985], ["C", 0.1664, 0.6645, 0.0113], ["C", 0.3285, 0.996, 0.014], ["C", 0.1669, 0.1681, 0.0122], ["C", 0.3391, 0.5033, 0.0118], ["C", 0.5024, 0.84, 0.0102], ["C", 0.5009, 0.3315, 0.0145], ["C", 0.6688, 0.6684, 0.0132], ["C", 0.8349, 0.9989, 0.0115], ["C", 0.6667, 0.1655, 0.014], ["C", 0.8356, 0.5007, 0.012], ["C", 0.0004, 0.8341, 0.0126], ["C", 0.0014, 0.3308, 0.0109], ["Si", 0.1665, 0.6655, 0.05], ["Si", 0.3317, 0.9977, 0.0521], ["Si", 0.1652, 0.1663, 0.0515], ["Si", 0.3343, 0.5018, 0.0503], ["Si", 0.5006, 0.8345, 0.0496], ["Si", 0.5, 0.3336, 0.0532], ["Si", 0.6671, 0.6685, 0.0508], ["Si", 0.8336, 0.999, 0.05], ["Si", 0.6671, 0.1654, 0.0521], ["Si", 0.8349, 0.5007, 0.0515], ["Si", 0.9992, 0.8335, 0.0506], ["Si", 0.001, 0.3332, 0.0498], ["C", 0.1667, 0.5, 0.0638], ["C", 0.3333, 0.8333, 0.0638], ["C", 0.1667, 1.0, 0.0638], ["C", 0.3333, 0.3333, 0.0638], ["C", 0.5, 0.6667, 0.0638], ["C", 0.5, 0.1667, 0.0638], ["C", 0.6667, 0.5, 0.0638], ["C", 0.8333, 0.8333, 0.0638], ["C", 0.6667, 1.0, 0.0638], ["C", 0.8333, 0.3333, 0.0638], ["C", 0.0, 0.6667, 0.0638], ["C", 0.0, 0.1667, 0.0638], ["Si", 0.1667, 0.5, 0.1023], ["Si", 0.3333, 0.8333, 0.1023], ["Si", 0.1667, 1.0, 0.1023], ["Si", 0.3333, 0.3333, 0.1023], ["Si", 0.5, 0.6667, 0.1023], ["Si", 0.5, 0.1667, 0.1023], ["Si", 0.6667, 0.5, 0.1023], ["Si", 0.8333, 0.8333, 0.1023], ["Si", 0.6667, 1.0, 0.1023], ["Si", 0.8333, 0.3333, 0.1023], ["Si", 0.0, 0.6667, 0.1023], ["Si", 0.0, 0.1667, 0.1023], ["C", 0.1667, 0.6667, 0.1151], ["C", 0.3333, 0.0, 0.1151], ["C", 0.1667, 0.1667, 0.1151], ["C", 0.3333, 0.5, 0.1151], ["C", 0.5, 0.8333, 0.1151], ["C", 0.5, 0.3333, 0.1151], ["C", 0.6667, 0.6667, 0.1151], ["C", 0.8333, 0.0, 0.1151], ["C", 0.6667, 0.1667, 0.1151], ["C", 0.8333, 0.5, 0.1151], ["C", 0.0, 0.8333, 0.1151], ["C", 0.0, 0.3333, 0.1151], ["Si", 0.1667, 0.6667, 0.1535], ["Si", 0.3333, 0.0, 0.1535], ["Si", 0.1667, 0.1667, 0.1535], ["Si", 0.3333, 0.5, 0.1535], ["Si", 0.5, 0.8333, 0.1535], ["Si", 0.5, 0.3333, 0.1535], ["Si", 0.6667, 0.6667, 0.1535], ["Si", 0.8333, 0.0, 0.1535], ["Si", 0.6667, 0.1667, 0.1535], ["Si", 0.8333, 0.5, 0.1535], ["Si", 0.0, 0.8333, 0.1535], ["Si", 0.0, 0.3333, 0.1535], ["C", 1.0, 0.5, 0.1662], ["C", 0.1667, 0.8333, 0.1662], ["C", 0.0, 0.0, 0.1662], ["C", 0.1667, 0.3333, 0.1662], ["C", 0.3333, 0.6667, 0.1662], ["C", 0.3333, 0.1667, 0.1662], ["C", 0.5, 0.5, 0.1662], ["C", 0.6667, 0.8333, 0.1662], ["C", 0.5, 1.0, 0.1662], ["C", 0.6667, 0.3333, 0.1662], ["C", 0.8333, 0.6667, 0.1662], ["C", 0.8333, 0.1667, 0.1662], ["Si", 1.0, 0.5, 0.2046], ["Si", 0.1667, 0.8333, 0.2046], ["Si", 0.0, 0.0, 0.2046], ["Si", 0.1667, 0.3333, 0.2046], ["Si", 0.3333, 0.6667, 0.2046], ["Si", 0.3333, 0.1667, 0.2046], ["Si", 0.5, 0.5, 0.2046], ["Si", 0.6667, 0.8333, 0.2046], ["Si", 0.5, 1.0, 0.2046], ["Si", 0.6667, 0.3333, 0.2046], ["Si", 0.8333, 0.6667, 0.2046], ["Si", 0.8333, 0.1667, 0.2046], ["C", 0.1667, 0.6667, 0.2175], ["C", 0.3333, 0.0, 0.2175], ["C", 0.1667, 0.1667, 0.2175], ["C", 0.3333, 0.5, 0.2175], ["C", 0.5, 0.8333, 0.2175], ["C", 0.5, 0.3333, 0.2175], ["C", 0.6667, 0.6667, 0.2175], ["C", 0.8333, 0.0, 0.2175], ["C", 0.6667, 0.1667, 0.2175], ["C", 0.8333, 0.5, 0.2175], ["C", 0.0, 0.8333, 0.2175], ["C", 0.0, 0.3333, 0.2175], ["H", 0.1667, 0.6667, 0.2392], ["H", 0.3333, 0.0, 0.2392], ["H", 0.1667, 0.1667, 0.2392], ["H", 0.3333, 0.5, 0.2392], ["H", 0.5, 0.8333, 0.2392], ["H", 0.5, 0.3333, 0.2392], ["H", 0.6667, 0.6667, 0.2392], ["H", 0.8333, 0.0, 0.2392], ["H", 0.6667, 0.1667, 0.2392], ["H", 0.8333, 0.5, 0.2392], ["H", 0.0, 0.8333, 0.2392], ["H", 0.0, 0.3333, 0.2392], ["Sr", 0.0439, 0.694, 0.7455], ["O", 0.359, 0.0232, 0.7707], ["O", 0.2487, 0.3057, 0.8679], ["Sr", 0.4879, 0.6898, 0.8119], ["Sr", 0.1213, 0.4323, 0.6208], ["Nd", 0.9046, 0.9663, 0.6049], ["Sr", 0.2348, 0.939, 0.8725], ["O", 0.8383, 0.7134, 0.5895], ["O", 0.2073, 0.4763, 0.816], ["O", 0.5209, 0.1816, 0.6483], ["O", 0.8992, 0.4954, 0.8231], ["O", 0.8342, 0.9371, 0.6469], ["O", 0.8155, 0.1335, 0.7809], ["O", 0.4637, 0.158, 0.849], ["O", 0.7063, 0.5528, 0.6517], ["O", 0.6402, 0.5995, 0.911], ["Sr", 0.31, 0.9327, 0.6211], ["Nd", 0.6593, 0.1111, 0.8725], ["O", 0.9923, 0.4887, 0.9642], ["O", 0.3402, 0.6692, 0.9644], ["O", 0.0754, 0.003, 0.9043], ["Nd", 0.87, 0.8162, 0.9316], ["O", 0.839, 0.6663, 0.9671], ["Nd", 0.957, 0.3264, 0.812], ["O", 0.8803, 0.7735, 0.7741], ["Nd", 0.5003, 0.3569, 0.8788], ["Sr", 0.469, 0.3465, 0.6208], ["O", 0.127, 0.8158, 0.5899], ["Nd", 0.234, 0.6819, 0.6792], ["O", 0.315, 0.5355, 0.6548], ["Sr", 0.2948, 0.3034, 0.8205], ["O", 0.0348, 0.0879, 0.8266], ["Sr", 0.9249, 0.5083, 0.8752], ["O", 0.1654, 0.7084, 0.8563], ["Sr", 0.4272, 0.8778, 0.7417], ["Sr", 0.8722, 0.7652, 0.675], ["O", 0.0787, 0.7351, 0.6519], ["O", 0.3225, 0.1443, 0.592], ["Sr", 0.716, 0.3752, 0.6803], ["O", 0.671, 0.3505, 0.592], ["O", 0.68, 0.8511, 0.589], ["Nd", 0.4105, 0.5142, 0.9356], ["O", 0.8851, 0.2458, 0.8559], ["Sr", 0.6803, 0.9551, 0.6837], ["Nd", 0.401, 0.2444, 0.7568], ["Nd", 0.7837, 0.2966, 0.7482], ["O", 0.442, 0.8677, 0.6642], ["O", 0.1938, 0.3393, 0.9652], ["Nd", 0.1634, 0.6769, 0.9314], ["O", 0.0188, 0.0065, 0.9648], ["O", 0.5026, 0.524, 0.5906], ["O", 0.7929, 0.1481, 0.9667], ["O", 0.5097, 0.0018, 0.5916], ["Sr", 0.452, 0.5216, 0.691], ["O", 0.9871, 0.4873, 0.5896], ["O", 0.5495, 0.5421, 0.8434], ["O", 0.3979, 0.2939, 0.9208], ["O", 0.6881, 0.3197, 0.8935], ["Sr", 0.6847, 0.6167, 0.7428], ["O", 0.8297, 0.5136, 0.7237], ["Sr", 0.5519, 0.9194, 0.9377], ["O", 0.63, 0.3115, 0.7774], ["Sr", 0.5312, 0.0739, 0.8068], ["Nd", 0.2479, 0.489, 0.7614], ["O", 0.4574, 0.3085, 0.7127], ["O", 0.0862, 0.4613, 0.9058], ["Sr", 0.9852, 0.2657, 0.9375], ["Nd", 0.961, 0.0238, 0.7839], ["Sr", 0.7238, 0.4522, 0.9377], ["O", 0.8738, 0.3731, 0.6443], ["O", 0.5693, 0.9107, 0.8403], ["Nd", 0.016, 0.1314, 0.872], ["Nd", 0.9048, 0.5917, 0.6199], ["O", 0.3152, 0.6612, 0.5919], ["Sr", 0.2527, 0.5445, 0.8697], ["O", 0.6811, 0.7507, 0.7044], ["O", 0.9568, 0.6706, 0.9144], ["Sr", 0.4106, 0.071, 0.6906], ["Sr", 0.7086, 0.524, 0.8071], ["O", 0.8517, 0.1503, 0.5904], ["O", 0.531, 0.4765, 0.9692], ["O", 0.2286, 0.8372, 0.7124], ["Sr", 0.5045, 0.7043, 0.6218], ["O", 0.1712, 0.8428, 0.9663], ["O", 0.7659, 0.0031, 0.8989], ["Sr", 0.1441, 0.6849, 0.8104], ["O", 0.159, 0.2946, 0.5901], ["O", 0.1744, 0.2229, 0.7707], ["Nd", 0.26, 0.0648, 0.9388], ["O", 0.0175, 0.4646, 0.7668], ["O", 0.3096, 0.596, 0.7195], ["Nd", 0.6965, 0.1915, 0.6182], ["O", 0.4746, 0.4914, 0.7764], ["O", 0.4154, 0.6892, 0.906], ["O", 0.3282, 0.9302, 0.9145], ["O", 0.4831, 0.0537, 0.9678], ["O", 0.6419, 0.1212, 0.7147], ["Sr", 0.6206, 0.7572, 0.8778], ["O", 0.6732, 0.8199, 0.9644], ["O", 0.3456, 0.7215, 0.7789]]}, "definitions": "The barrier for holes is the channel's valence edge less the insulator's, and that for electrons is the insulator's conduction edge less the channel's. By our own rule, the glass's valence edge passes over one filled level for every 20 anions, which in oxides usually puts it 0.2 to 0.7 eV under the highest, and with nitrogen can put it further. Its conduction edge passes over up to as many empty levels that are spread over fewer than ten atoms.", "run_times": ["r²SCAN and HSE06 on the channel's crystal in our DFT code (8 atoms): 8 s on 16 vCPUs (Intel Xeon).", "melt, quench and vibrations of the glass with PET-MAD, 6 runs (99 atoms): 884 to 2,202 s each on 4 vCPUs (AMD EPYC, Intel Xeon).", "r²SCAN relaxation of the glass in our DFT code, 6 runs (99 atoms): 214 to 809 s each on 16 vCPUs (Intel Xeon).", "levels of the glass in our DFT code, once with HSE06 and twice with dielectric-dependent PBE0, 6 runs (99 atoms): 488 to 897 s each on 16 vCPUs (Intel Xeon).", "melt and quench of the insulator on the channel with PET-MAD, 10 runs (268 atoms): 510 to 2,412 s each on 16 vCPUs (AMD EPYC, Intel Xeon).", "r²SCAN relaxation of the stack in our DFT code, 10 runs (364 atoms): 278 to 794 s each on 16 vCPUs (Intel Xeon)."]}